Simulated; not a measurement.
{"formula": "SrMoO4", "space_group": "I4_1/a", "property": "the band gap in LAK, TASK, mTASK or HLE17, semilocal stand-ins for a hybrid", "method": {"name": "a meta-GGA made for gaps, starting from the crystal as relaxed in r²SCAN", "program": "VASP 6.6.1", "settings": {"functional": "HLE17"}, "run_in": "HLE17", "in_general": "Each meta-GGA is self-consistent on the ground state's structure and magnetic order, without spin–orbit coupling. In our tests against measured gaps, mean errors for s–p semiconductors and wide-gap insulators were: TASK +0.1 and −0.5 eV, mTASK +0.4 and +0.5, LAK −0.2 and −2.4, HLE17 −0.3 and −1.7, and r²SCAN −0.6 and −2.5. All were low for oxides with empty d shells, and TASK averaged −0.7 in oxides and fluorides. VASP gives the levels, and our own scripts find the band edges. Any check in GPAW calls Libxc through a wrapper of our own for LAK and HLE17, and makes some of its PAW files afresh.", "caveats": ["HLE17's authors scaled its exchange and correlation empirically, partly to match semiconductors' measured band gaps, and this crystal may have been among those used."]}, "structure": {"origin_choice": 2, "cell": {"a": 5.411, "c": 11.987}, "sites": [["Sr", "4a", 0, 0.25, 0.125], ["Mo", "4b", 0, 0.25, 0.625], ["O", "16f", 0.138, 0.0137, 0.7065]], "relaxed_in": "r²SCAN", "starting_structure": "a measured one from the Crystallography Open Database"}, "values": {"band_gap_in_HLE17_in_eV": 3.8, "excess_of_the_least_direct_gap_over_the_band_gap_in_HLE17_in_eV": 0}, "notes_on_the_results": {"notes": ["Band gap in HLE17, by VASP, on the structure that r²SCAN gave: 3.80 eV, direct, at Γ.", "Band gap in r²SCAN itself, by our DFT code in the ground state: 4.16 eV, direct, at Γ."]}, "run_times": {"this_calculation": ["VASP, HLE17 ground state and band-edge search (12 atoms, 75 k-points): 3.5 min on 16 vCPUs (AMD EPYC)."]}}